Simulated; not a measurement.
{"formula": "Ba2Zn4InAl3", "space_group": "P-4m2", "property": "electric field gradients and quadrupole couplings", "method": {"name": "r²SCAN", "program": "dft", "known_error": "In our tests on 74 crystals, 83 quadrupole couplings of various elements lay typically 10% from the measured ones, and within 25% four times in five, though small ones can be far off."}, "notes": ["The gradients are for atoms at rest. Vzz is the tensor's principal value of largest size. A coupling is the size of eQVzz/h, for the isotope's tabulated quadrupole moment Q (Stone, IAEA, INDC(NDS)-0833, 2021). A site's number counts its element's sites in the structure's order.", "Spin–orbit coupling is left out, which can move the gradients at and beside In. In our tests it moved some heavy elements' by next to nothing, and Bi's in Bi₂Se₃ by over half."], "caution": "Some of these results are doubtful; see the notes after them.", "values": {"sites": {"Ba": {"Vzz_1e21_V_per_m2": 3.5, "asymmetry": 0.1, "isotope": "137Ba", "quadrupole_coupling_size_MHz": 20.0, "highest_NQR_line_MHz": 10.0}, "Zn1": {"Vzz_1e21_V_per_m2": -2.35, "asymmetry": 0.0, "isotope": "67Zn", "quadrupole_coupling_size_MHz": 6.94, "highest_NQR_line_MHz": 2.08}, "Zn2": {"Vzz_1e21_V_per_m2": -2.28, "asymmetry": 0.0, "isotope": "67Zn", "quadrupole_coupling_size_MHz": 6.72, "highest_NQR_line_MHz": 2.02}, "Zn3": {"Vzz_1e21_V_per_m2": -0.8, "asymmetry": 0.55, "isotope": "67Zn", "quadrupole_coupling_size_MHz": 2.36, "highest_NQR_line_MHz": 0.674}, "In": {"Vzz_1e21_V_per_m2": -7.39, "asymmetry": 0.0, "isotope": "115In", "quadrupole_coupling_size_MHz": 138, "highest_NQR_line_MHz": 23.0}, "Al1": {"Vzz_1e21_V_per_m2": -1.75, "asymmetry": 0.0, "Vzz_axis": "along c", "isotope": "27Al", "quadrupole_coupling_size_MHz": 6.19, "highest_NQR_line_MHz": 1.86}, "Al2": {"Vzz_1e21_V_per_m2": 0.44, "asymmetry": 0.09, "Vzz_axis": "along c (towards a neighbouring Zn)", "isotope": "27Al", "quadrupole_coupling_size_MHz": 1.57, "highest_NQR_line_MHz": 0.47}}}, "structure": {"cell": {"a": 4.554, "c": 11.197}, "sites": [["Ba", "2g", 0, 0.5, 0.242], ["Zn", "1a", 0, 0, 0], ["Zn", "1b", 0.5, 0.5, 0], ["Zn", "2g", 0, 0.5, 0.6402], ["In", "1c", 0.5, 0.5, 0.5], ["Al", "1d", 0, 0, 0.5], ["Al", "2g", 0, 0.5, 0.88]], "relaxed_in": "r²SCAN", "starting_structure": "a calculated one from the Alexandria database"}, "ground_state": {"method": "r²SCAN", "program": "dft", "energy_above_hull_meV_per_atom": 52, "magnetic_order": "none"}, "notes_on_the_results": {"notes": ["By Löwdin's projections, Al1's p orbital along the axis of Vzz holds 0.94 electrons, and the two across it 0.75 each on average; Al2's p orbital along the axis of Vzz holds 0.92 electrons, and the two across it 0.94 each on average. These counts move charge from anions to cations, so they compare only between sites with like neighbours, and to about 0.03 electron. In our tests an imbalance of under 0.2 electron followed the gradient poorly.", "At Ba, Zn1, Zn2, Zn3 and In, a coarser mesh of k-points may change the gradient by up to a quarter, or by 0.04 × 10²¹ V/m² where it is small."]}, "run_times": {"this_property": ["r²SCAN single point with electric field gradients (10 atoms, 1,620 k-points): 20 s on 16 vCPUs (AMD EPYC).", "r²SCAN single point with electric field gradients (10 atoms, 784 k-points): 37 s on 4 vCPUs (AMD EPYC).", "r²SCAN single point (10 atoms, 384 k-points): 34 s on 4 vCPUs (AMD EPYC).", "Together these used 10 vCPU-minutes."]}}